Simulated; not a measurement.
{"formula": "InAl2N3", "space_group": "Cc", "property": "lattice thermal conductivity", "of": {"temperature_K": 600}, "method": {"name": "the phonons' Boltzmann equation with three-phonon, four-phonon and isotope scattering, and wave-like tunnelling between branches, on forces from r²SCAN", "program": "The DFT code, phono3py 4.13 and FourPhonon 1.3, with our own scripts for the force constants", "known_error": "In our test of r²SCAN near 300 K on 44 crystals that are bonded in three dimensions, it lay typically 13% above single crystals' measured values and 50% above polycrystals', and one in ten was off by a factor of 2."}, "notes": ["In and Al are ordered here on sites with like surroundings, over which a real sample may mix them at random. The conductivity is the ordered model's. Scattering by disorder is left out, so the disordered alloy's may be several times lower, above all where it mixes unlike masses.", "The conductivity is a mean over directions, for the perfect lattice as it is at 0 K, whether or not that survives to this temperature.", "The force constants were fitted to the forces in 142 randomly displaced supercells, with Born charges found by perturbation theory with r²SCAN.", "The strongest bonds set the cubic forces' share, which says little of a loosely held atom.", "The carriers' medians are weighted by the heat that each mode carries, and that of the free path needn't be the product of the other two. These medians follow whichever modes still carry the heat, so more scattering can raise them.", "Branches are counted from the lowest at each wavevector.", "The phonons' mesh has 810 wavevectors, and a listed mode's share of the heat is that of all its equivalent wavevectors together. The modes nearest Γ also stand for the longer waves that the mesh misses, so their shares, and those of the lowest frequencies, depend on the mesh.", "Tunnelling between branches is in the conductivity, and is left out of the shares of the heat and of the medians.", "The grains' walls are taken to scatter every phonon. The values by axis within one grain include tunnelling.", "Wavevectors q are in the reciprocal axes of the conventional cell. After ≡ comes the shortest equivalent one.", "The remaining notes are on the crystal's structure and ground state.", "The gap in r²SCAN is typically 20 to 30% too narrow, by our tests."], "structure": {"cell": {"a": 5.59, "b": 9.73, "c": 5.554, "beta": 108.9}, "sites": [["In", "4a", 0, 0.0875, 0], ["Al", "4a", 0.0003, 0.4175, 0.9971], ["Al", "4a", 0.4979, 0.2444, 0.9965], ["N", "4a", 0.3524, 0.3987, 0.0962], ["N", "4a", 0.3589, 0.2309, 0.6312], ["N", "4a", 0.407, 0.0811, 0.1343]], "relaxed_in": "r²SCAN", "starting_structure": "a calculated one from the Alexandria database"}, "values": {"conductivity_W_per_m_K": 23, "conductivity_by_axis_W_per_m_K": {"a": 24, "b": 21, "c": 26}, "principal_conductivities_W_per_m_K": [21, 23, 26], "isotopically_pure_conductivity_W_per_m_K": 23, "conductivity_in_100_nm_grains_W_per_m_K": 11, "conductivity_by_axis_within_one_100_nm_grain_W_per_m_K": {"a": 11, "b": 8.6, "c": 12}, "frequency_below_which_heat_is_carried_in_100_nm_grains_cm-1": {"50%": 108, "90%": 365}, "percent_of_heat_by_the_lowest_three_branches_in_100_nm_grains": 60, "lattice_thermal_diffusivity_mm2_per_s": 7.5, "isochoric_heat_capacity_MJ_per_m3_K": 3.09, "heat_carriers": {"median_free_path_nm": 160, "median_speed_km_per_s": 4.4, "median_lifetime_ps": 36, "percent_of_heat_capacity_that_carries_half_the_heat": 0.55}, "frequency_below_which_heat_is_carried_cm-1": {"50%": 77, "90%": 289}, "percent_of_heat_by_frequency_cm-1": {"0 to 50": 19, "50 to 100": 51, "100 to 150": 13, "150 to 200": 1, "200 to 250": 3, "250 to 300": 4, "300 to 350": 4, "350 to 400": 3, "over 400": 3}, "percent_of_heat_by_branch": {"1": 35, "2": 25, "3": 22, "4": 2, "5": 1, "6": 1, "7 to 36": 16}, "modes_that_carry_the_most_heat": [{"branch": 3, "at": "q = (0, 1/5, 0)", "equivalent_wavevectors": 2, "frequency_cm-1": 54, "speed_km_per_s": 7.7, "lifetime_ps": 100, "percent_of_heat": 3.5}, {"branch": 3, "at": "q = (1/9, 1/5, 0)", "equivalent_wavevectors": 4, "frequency_cm-1": 78, "speed_km_per_s": 7.5, "lifetime_ps": 45, "percent_of_heat": 2.4}, {"branch": 1, "at": "q = (1/9, 1/5, 0)", "equivalent_wavevectors": 4, "frequency_cm-1": 40, "speed_km_per_s": 5.4, "lifetime_ps": 83, "percent_of_heat": 2.4}, {"branch": 3, "at": "q = (0, 1/5, 1/9)", "equivalent_wavevectors": 4, "frequency_cm-1": 76, "speed_km_per_s": 7.1, "lifetime_ps": 45, "percent_of_heat": 2.2}, {"branch": 1, "at": "q = (0, 1/5, 1/9)", "equivalent_wavevectors": 4, "frequency_cm-1": 41, "speed_km_per_s": 5.4, "lifetime_ps": 76, "percent_of_heat": 2.2}, {"branch": 3, "at": "q = (1/9, 0, −1/9)", "equivalent_wavevectors": 2, "frequency_cm-1": 57, "speed_km_per_s": 6.7, "lifetime_ps": 73, "percent_of_heat": 1.9}, {"branch": 1, "at": "q = (1/9, 0, 0)", "equivalent_wavevectors": 2, "frequency_cm-1": 28, "speed_km_per_s": 4.4, "lifetime_ps": 160, "percent_of_heat": 1.7}, {"branch": 1, "at": "q = (1/9, 0, −1/9)", "equivalent_wavevectors": 2, "frequency_cm-1": 42, "speed_km_per_s": 5.0, "lifetime_ps": 120, "percent_of_heat": 1.7}], "heat_capacity_weighted_anharmonic_linewidth_percent_of_frequency": 0.79, "cubic_forces_at_classical_thermal_displacements_percent_of_harmonic": 19, "four_phonon_percent_of_heat_carrying_phonons_scattering": 5, "tunnelling_percent_of_conductivity": 1}, "ground_state": {"method": "r²SCAN", "program": "dft", "energy_above_hull_meV_per_atom": 50, "magnetic_order": "none"}, "notes_on_the_results": {"notes": ["The direction of the lowest principal value lies along b.", "The conductivity would be 5% higher without four-phonon scattering, and unchanged in the relaxation-time approximation.", "Our own correction for the longest sound waves, which phono3py's mesh samples poorly, gives 15% of the conductivity.", "By the fitted force constants, the lowest optical mode at Γ is 121 cm⁻¹, moving the atoms mostly along a, with 86% of its kinetic energy on In; and the lowest mode of the waves that double the cell, at the zone-boundary point q = (1, 0, 0) ≡ (0, 1, 0), is 93 cm⁻¹, with 84% of its kinetic energy on In. A mode can be low because its atoms are heavy, so these shares needn't show which atom is held most loosely.", "A separate calculation of its harmonic spectrum, by frozen waves, found no imaginary mode at its own wavevectors.", "The remaining notes are on the crystal's structure and ground state.", "Another structure of this formula, one from the Materials Project in space group Cmc2_1, lies 42 meV per atom below the crystal."]}, "run_times": {"this_property": ["Drawing of randomly displaced supercells: 3 s on 4 vCPUs (AMD EPYC).", "r²SCAN single point, 48 runs: from 5 s (60 atoms, 2×2×2 k-mesh) to 11 s (60 atoms, 12 k-points) on 16 vCPUs (AMD EPYC), summing to 6.0 min.", "r²SCAN single point, 98 runs: from 4 s (36 atoms, 6 k-points) to 20 s (60 atoms, 6 k-points) on 4 vCPUs, summing to 20 min.", "r²SCAN DFPT permittivity and Born charges with their ground state (12 atoms, 5×5×5 k-mesh, further k-points of its own for the field's response): 21 s on 16 vCPUs (AMD EPYC).", "phono3py and FourPhonon, phonon Boltzmann transport with three-phonon scattering and randomly sampled four-phonon processes, after a fit of force constants to given forces (12 atoms, 810 three-phonon q-points): 7.2 min on 16 vCPUs (AMD EPYC).", "Together these used 4.9 vCPU-hours."]}}